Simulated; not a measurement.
{"formula": "CaMg3Si3O10", "space_group": "P-1", "property": "spin–orbit splittings at the band edges", "method": {"name": "r²SCAN with spin–orbit coupling", "program": "dft", "known_error": "In our tests on 11 semiconductors with no atom heavier than tellurium, r²SCAN's split-off energies were typically 5% under the measured ones (in Carrier and Wei, arXiv:cond-mat/0403409), while its gaps are usually too narrow, and its spin splittings have had only one test against measurement (Sakano et al., arXiv:1205.3005)."}, "notes": ["The bands, and so the gap, were made self-consistent with spin–orbit coupling, with no atom moved.", "The crystal has an inversion, which with time reversal keeps every level twofold, so no band's spins are split.", "Coordinates of k are in the reciprocal axes of the conventional cell.", "The remaining notes are on the crystal's structure and ground state.", "The gap in r²SCAN is typically 20 to 30% too narrow, by our tests."], "values": {"r²SCAN_gap_without_the_coupling_eV": 4.34, "r²SCAN_gap_with_the_coupling_eV": 4.34, "valence_top_at": "zone-boundary point k = (0.5, 0.5, 0)", "conduction_bottom_at": "Γ", "valence_spin_splitting_meV": 0, "valence_spin_splitting_coefficient_α_eV_Å": 0, "conduction_spin_splitting_meV": 0, "conduction_spin_splitting_coefficient_α_eV_Å": 0}, "structure": {"cell": {"a": 8.826, "b": 9.719, "c": 10.284, "alpha": 64.37, "beta": 83.97, "gamma": 65.81}, "sites": [["Ca", "2i", 0.1167, 0.6317, 0.5723], ["Ca", "2i", 0.1315, 0.619, 0.0509], ["Mg", "1a", 0, 0, 0], ["Mg", "1h", 0.5, 0.5, 0.5], ["Mg", "2i", 0.2436, 0.7446, 0.2526], ["Mg", "2i", 0.3326, 0.8471, 0.4595], ["Mg", "2i", 0.347, 0.8339, 0.9499], ["Mg", "2i", 0.4343, 0.9311, 0.1586], ["Mg", "2i", 0.4362, 0.9423, 0.6548], ["Si", "2i", 0.0616, 0.9485, 0.6951], ["Si", "2i", 0.1594, 0.2268, 0.752], ["Si", "2i", 0.1693, 0.2298, 0.2444], ["Si", "2i", 0.2662, 0.3378, 0.4497], ["Si", "2i", 0.279, 0.3344, 0.939], ["Si", "2i", 0.4525, 0.5637, 0.7984], ["O", "2i", 0.0009, 0.2, 0.2987], ["O", "2i", 0.0103, 0.7788, 0.1782], ["O", "2i", 0.1021, 0.8758, 0.3763], ["O", "2i", 0.1169, 0.8749, 0.8671], ["O", "2i", 0.1259, 0.3211, 0.5722], ["O", "2i", 0.141, 0.341, 0.0645], ["O", "2i", 0.1604, 0.3661, 0.3049], ["O", "2i", 0.1792, 0.3684, 0.7951], ["O", "2i", 0.2128, 0.9577, 0.5933], ["O", "2i", 0.2289, 0.9449, 0.0747], ["O", "2i", 0.2761, 0.5082, 0.425], ["O", "2i", 0.3077, 0.5017, 0.9026], ["O", "2i", 0.3307, 0.0655, 0.7856], ["O", "2i", 0.3364, 0.0673, 0.2884], ["O", "2i", 0.3722, 0.6013, 0.1357], ["O", "2i", 0.3769, 0.6165, 0.6371], ["O", "2i", 0.43, 0.1684, 0.4833], ["O", "2i", 0.4366, 0.1635, 0.9916], ["O", "2i", 0.443, 0.7293, 0.339], ["O", "2i", 0.463, 0.7151, 0.819]], "relaxed_in": "r²SCAN", "starting_structure": "a calculated one from the Materials Project"}, "ground_state": {"method": "r²SCAN", "program": "dft", "energy_above_hull_meV_per_atom": 59, "magnetic_order": "none"}, "notes_on_the_results": {"notes": ["Without the coupling, neither edge is a threefold level that lies clear of the other bands, so no split-off energy is given."]}, "run_times": {"this_property": ["r²SCAN+SOC single point with band energies (68 atoms, 18 k-points, with a search for the band edges over many further k-points): 76 s on 16 vCPUs (Intel Xeon)."]}}